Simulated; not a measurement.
{"formula": "Bi2Te3", "space_group": "Fmm2", "property": "spin–orbit splittings at the band edges", "method": {"name": "r²SCAN with spin–orbit coupling", "program": "dft", "known_error": "In our tests on 11 semiconductors with no atom heavier than tellurium, r²SCAN's split-off energies were typically 5% under the measured ones (in Carrier and Wei, arXiv:cond-mat/0403409), while its gaps are usually too narrow, and its spin splittings have had only one test against measurement (Sakano et al., arXiv:1205.3005)."}, "notes": ["The bands, and so the gap, were made self-consistent with spin–orbit coupling, with no atom moved.", "Coordinates of k are in the reciprocal axes of the conventional cell.", "The remaining notes are on the crystal's structure and ground state.", "The ground state's two gaps alone don't show whether spin–orbit coupling has inverted the bands.", "Without spin–orbit coupling, the gap in r²SCAN+rVV10 of a compound of Pb, Bi or Po can be far wider than the real one, as it is in PbTe and Bi₂Te₃.", "With spin–orbit coupling a gap in r²SCAN+rVV10 is usually too narrow, unless the bands are inverted, so it needn't be nearer the real one than the gap without."], "caution": "Some of these results are doubtful; see the notes after them.", "structure": {"cell": {"a": 4.393, "b": 21.723, "c": 7.517}, "sites": [["Bi", "8c", 0, 0.0962, 0], ["Te", "4a", 0, 0, 0.3337], ["Te", "8c", 0, 0.1754, 0.6642]], "relaxed_in": "r²SCAN+rVV10", "starting_structure": "a calculated one from the Alexandria database"}, "values": {"r²SCAN_gap_without_the_coupling_eV": 0.67, "r²SCAN_gap_with_the_coupling_eV": 0.14, "valence_top_at": "near k = (0.01, 0.01, 0.08)", "conduction_bottom_at": "near k = (0, 0.17, 0)", "valence_spin_splitting_meV": 15, "conduction_spin_splitting_meV": 7, "conduction_spin_splitting_coefficient_α_eV_Å": 0.07}, "measured": ["Measured on Bi2Te3 (phase not stated): band gap 0.15 eV (approximate value).", "Measured on Bi2Te3 (trigonal, R-3m): band gap 0.13 eV.", "Measured on Bi2Te3 (tellurobismuthite, R-3m): band gap 0.15 eV."], "ground_state": {"method": "r²SCAN+rVV10", "program": "dft", "energy_above_hull_meV_per_atom": 16, "magnetic_order": "none"}, "notes_on_the_results": {"notes": ["In so narrow a gap the coupling may have inverted the bands, which this calculation doesn't check.", "Without the coupling, neither edge is a threefold level that lies clear of the other bands, so no split-off energy is given.", "Spins at the valence edge: the band's two branches lie 15 meV apart. The edge lies 0.071 Å⁻¹ from Γ, where time reversal makes them meet, and 20 meV higher than the band there. That is more than the splitting, so the edge has been moved by something else, and no linear coefficient describes it. Close to Γ the band's branches part by 2αk, with α of 0.59 eV Å along [1 0 0], 0.11 along [0 1 0], and next to nothing at right angles to both, which doesn't count as the edge's.", "Spins at the conduction edge: the band's two branches lie 7.4 meV apart. The edge lies 0.048 Å⁻¹ from Γ, where time reversal makes them meet, and 3.9 meV lower than the band there. Near Γ they part by 2αk, with a linear coefficient α of 0.07 eV Å along [0 1 0], under 0.05 along [1 0 0], and next to nothing at right angles to both. The spins circle round the point at right angles to k, in Rashba's pattern. Their component along any one axis makes up at most 75% of their squared length, with each direction of k weighted by its splitting squared. Rashba's pattern makes up 93% of the spins' squared length, with the same weights.", "The remaining notes are on the crystal's structure and ground state.", "The crystal's relaxation moved far from the starting structure.", "The crystal's relaxation began in space group C2 with 5 atoms in the primitive cell, and ended within 0.03 Å of the higher symmetry of space group Fmm2.", "The crystal lies 16 meV per atom above another structure of this formula, a measured one (COD 9012064) in space group R-3m."]}, "run_times": {"this_property": ["r²SCAN single point, 2 runs (5 atoms): 8 s (54 k-points) and 19 s (243 k-points) on 4 vCPUs (AMD EPYC).", "r²SCAN single point with band energies (5 atoms, 147 k-points, bands at 220 k-points): 15 s on 16 vCPUs (AMD EPYC).", "r²SCAN single point with band energies (5 atoms, 147 k-points, bands at 5 k-points): 10 s on 4 vCPUs (AMD EPYC).", "r²SCAN+SOC single point with band energies (5 atoms, 80 k-points, with a search for the band edges over many further k-points): 29 s on 16 vCPUs (AMD EPYC).", "Together these used 14 vCPU-minutes."]}}